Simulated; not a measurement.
{"formula": "CrNi2Ir", "space_group": "I-4m2", "property": "plasma frequency and Fermi velocity", "method": {"name": "r²SCAN", "program": "The DFT code and BoltzTraP2 26.3.1", "known_error": "In our tests on 28 metals, its plasma frequencies missed the measured ones by 13% in the median and were mostly too high, most of all in the magnets Fe and FeSn, at 1.7 and 2.6 times the measured."}, "notes": ["BoltzTraP2 interpolated the bands from 905 irreducible k-points. The sums over the Fermi surface are at 300 K, without spin–orbit coupling, averaged over magnetic domains. The plasma frequency is Drude's, unscreened. All electrons are taken to have one mean free path λ, which isn't calculated. Correlations that make electrons heavier are left out.", "These are the figures of the magnetic order that is given, and can change much with that order.", "The remaining notes are on the crystal's structure and ground state.", "r²SCAN puts the magnetic metals Cr, Fe and Co too low in energy beside many of their compounds, so one that has been made can seem unstable, most of all where that element is among its competing phases.", "r²SCAN can give a metal moments that are too large, or that the real one lacks, and can choose the wrong order."], "structure": {"cell": {"a": 3.621, "c": 7.285}, "sites": [["Cr", "2a", 0, 0, 0], ["Ni", "2b", 0, 0, 0.5], ["Ni", "2c", 0, 0.5, 0.25], ["Ir", "2d", 0, 0.5, 0.75]], "relaxed_in": "r²SCAN", "starting_structure": "a calculated one from the Alexandria database"}, "values": {"plasma_frequency_eV": 4.15, "rms_fermi_velocity_1e5_m_per_s": 3.24, "resistivity_times_mean_free_path_1e-16_ohm_m2": 9.72, "lowest_plasma_frequency_eV": 2.39, "highest_plasma_frequency_eV": 4.8, "resistivity_times_mean_free_path_along_best_axis_1e-16_ohm_m2": 7.44, "resistivity_times_mean_free_path_along_worst_axis_1e-16_ohm_m2": 25.1}, "ground_state": {"method": "r²SCAN", "program": "dft", "energy_above_hull_meV_per_atom": 42, "magnetic_order": "antiferromagnetic"}, "notes_on_the_results": {"notes": ["The plasma frequency is 4.80 eV in the ab plane and 2.39 along c, with a root mean square of 4.15. On their own k-mesh, these sums have 0.75 states per eV and atom at the Fermi level.", "The resistivity times λ is 7.44 × 10⁻¹⁶ Ω m² in the ab plane and 25.1 along c, with a harmonic mean of 9.72."]}, "run_times": {"this_property": ["r²SCAN single point with band energies, 6 runs (8 atoms, 960 k-points, spin-polarised): from 29 s (bands at 150 k-points) to 46 s (bands at 453 k-points) on 16 vCPUs (AMD EPYC), summing to 3.8 min.", "BoltzTraP2, band interpolation and Boltzmann transport, 3 runs (8 atoms, 16 bands): from 7 s (150 irreducible k-points) to 10 s (905 irreducible k-points) on 4 vCPUs (Intel Xeon), summing to 24 s.", "Together these used 62 vCPU-minutes."]}}